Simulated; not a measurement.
{"formula": "RbTlAgBr6", "space_group": "C2", "property": "band gap", "method": {"name": "HSE06, without phonons or spin–orbit coupling, but for the values that name the coupling", "program": "dft", "known_error": "We have no test on such magnets, and in our tests on 44 magnetic insulators of 3d metals HSE06 missed the measured gap by 0.7 eV on average."}, "notes": ["Whether the gap is direct is judged in the zone of the magnetic cell, which is twice as large as the crystal's primitive cell and folds its bands.", "That is with the moments along c, and is only an estimate, since a magnet's band edges may be other states in the two methods.", "The remaining notes are on the crystal's structure and ground state.", "r²SCAN+rVV10 can choose the wrong magnetic order, or give one to a crystal that really has none."], "structure": {"cell": {"a": 7.6, "b": 11.614, "c": 7.209, "beta": 96.71}, "sites": [["Rb", "2a", 0, 0, 0], ["Tl", "2b", 0, 0.34, 0.5], ["Ag", "2b", 0, 0.69, 0.5], ["Br", "4c", 0.1142, 0.5276, 0.7308], ["Br", "4c", 0.1876, 0.2071, 0.7495], ["Br", "4c", 0.195, 0.8421, 0.6948]], "relaxed_in": "r²SCAN+rVV10", "starting_structure": "a calculated one from the Alexandria database"}, "values": {"band_gap_eV": 1.16, "gap_type": "indirect", "least_direct_gap_eV": 1.3, "band_gap_with_spin_orbit_eV": 1.13, "sizes_of_the_largest_moments_within_atomic_spheres_μB": {"Ag": 0.33, "Br": 0.12}}, "ground_state": {"method": "r²SCAN+rVV10", "program": "dft", "energy_above_hull_meV_per_atom": 59, "band_gap_eV": 0.41, "band_gap_with_spin_orbit_eV": 0.39, "magnetic_order": "antiferromagnetic"}, "notes_on_the_results": {"notes": ["The gap with spin–orbit coupling is HSE06's, less the 0.03 eV that the coupling takes from the gap in r²SCAN+rVV10 on this structure.", "The coupling changes the ground state's gap by at most a third, and on average narrows its direct gaps by under a third of the least one, so the bands are taken not to be inverted by it."]}, "run_times": {"this_property": ["HSE06 single point with band energies (18 atoms, 12 k-points, bands at 8 k-points, spin-polarised): 98 s on 32 vCPUs (Intel Xeon)."]}}